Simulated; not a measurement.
{"formula": "SmTiO3Cl", "space_group": "C2/m", "property": "surface energy and band edges", "of": {"face": "(0 1 0)", "termination": "SmTiO3Cl, with SmTiO3Cl at 1.97 Å beneath it as cut"}, "method": {"name": "r²SCAN on a slab, with HSE06 for the band edges that are marked so", "program": "our DFT code", "known_error": "In our tests on ten faces, ionisation energies were on average 0.4 eV off in HSE06 and 0.8 in r²SCAN, and up to 1.1 and 1.7 too low (MgO), and seven faces' affinities 0.3 and 0.4 eV off on average, and up to 0.9 and 1.2; the surface energy is untested."}, "notes": ["The band edges are the crystal's own, and leave out the face's states in the gap.", "The cut breaks 4.2 Sm–Cl (2.97 Å), 4.2 Sm–O (2.21 Å) and 4.2 Ti–O (2.02 Å) bonds per nm², for the two new faces together.", "The band edges leave out the 4f levels of Sm, which may really lie in the gap and set the ionisation energy or the affinity.", "The slab is bare and stoichiometric. A learned potential (PET-OMat) chose its cut and starting positions, from which r²SCAN relaxed it, with its middle held. A reconstruction may have been missed.", "The remaining notes are on the crystal's structure and ground state.", "Sm is calculated as trivalent, with its 4f electrons held in the core, so their moment and levels are left out. Its PAW file is pslibrary's, regenerated with an added f projector that was set by agreement with VASP.", "Sm's empty 4f level may really lie below the conduction band, and narrow the gap.", "The gap in r²SCAN is usually too narrow, unless a real 4f level lies inside it."], "structure": {"cell": {"a": 9.767, "b": 3.945, "c": 10.098, "beta": 106.68}, "sites": [["Sm", "4i", 0.22, 0, 0.2055], ["Ti", "4i", 0.3794, 0, 0.5659], ["O", "4i", 0.1682, 0, 0.4385], ["O", "4i", 0.3519, 0, 0.7408], ["O", "4i", 0.4235, 0, 0.3793], ["Cl", "4i", 0.1124, 0, 0.9033]], "relaxed_in": "r²SCAN", "starting_structure": "a measured one from the Crystallography Open Database", "slab": {"atoms": 108, "thickness_A": 17.8, "surface_cell": {"a": 9.77, "b": 10.1, "gamma": 73.3}}}, "values": {"surface_energy_J_per_m2": 0.79, "ionisation_energy_eV": 6.95, "electron_affinity_eV": 3.19, "ionisation_energy_hse06_eV": 7.63, "electron_affinity_hse06_eV": 2.65, "gap_at_face_eV": 3.26, "filled_surface_states_above_valence_top_eV": 0.5, "tensile_surface_stress_averaged_over_directions_N_per_m": 1.0, "outer_atoms_move_out_from_slab_middle_A": {"Cl": 0.2, "O": {"least": -0.17, "greatest": 0.16}, "Sm": -0.07, "Ti": -0.22}}, "ground_state": {"method": "r²SCAN", "program": "our DFT code", "energy_above_hull_meV_per_atom": 0, "magnetic_order_without_4f_moments": "none"}, "run_times": {"this_property": ["The learned potential PET-OMat, first guess at the structure, which DFT may not use (12 atoms): 9 s on 4 vCPUs (Intel Xeon).", "The learned potential PET-OMat, screening and relaxations of candidate slabs, 3 runs (at most 128 atoms): from 55 s (1 face) to 4.2 min (14 faces) on 16 vCPUs (AMD EPYC), summing to 6.9 min.", "Our DFT code, r²SCAN relaxation in a fixed cell (24 atoms, 25 k-points, cell with vacuum, 5 steps): 22 s on 4 vCPUs (Intel Xeon 6975P-C).", "Our DFT code, r²SCAN relaxation in a fixed cell, 5 runs (cell with vacuum): from 17 s (36 atoms, 25 k-points, 2 steps) to 46 s (108 atoms, 4 k-points, 7 steps) on 16 vCPUs (AMD EPYC), summing to 2.6 min.", "Our DFT code, r²SCAN single point, 6 runs: from 9 s (12 atoms, 72 k-points) to 32 s (36 atoms, 8 k-points, cell with vacuum) on 4 vCPUs (AMD EPYC), summing to 1.7 min.", "Our DFT code, r²SCAN single point, 6 runs (cell with vacuum): from 16 s (36 atoms, 36 k-points) to 36 s (108 atoms, 6 k-points) on 16 vCPUs (AMD EPYC), summing to 2.4 min.", "Our DFT code, r²SCAN single point with band energies, 3 runs (cell with vacuum): from 32 s (36 atoms, 36 k-points, bands at 43 k-points) to 70 s (108 atoms, 6 k-points, bands at 14 k-points) on 16 vCPUs (AMD EPYC), summing to 2.4 min.", "Our DFT code, r²SCAN single point with band energies, 2 runs (12 atoms, bands at 1 k-point): 6 s (30 k-points) and 8 s (54 k-points) on 4 vCPUs (AMD EPYC).", "Our DFT code, HSE06 single point with band energies (12 atoms, 30 k-points, bands at 4 k-points): 66 s on 16 vCPUs (AMD EPYC).", "Our DFT code, HSE06 single point, 3 runs (cell with vacuum): from 4.0 min (24 atoms, 16 k-points) to 91 min (72 atoms, 4 k-points) on 16 vCPUs (AMD EPYC), summing to 1.9 h.", "Together these used 35 vCPU-hours.", "These runs were for 3 cuts of its faces together."]}}